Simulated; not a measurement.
{"formula": "Dy2Fe2Si2C", "space_group": "C2/m", "property": "electric field gradients and quadrupole couplings", "method": {"name": "r²SCAN", "program": "our DFT code", "known_error": "In our tests on 74 crystals, none a known magnet or with a U, 83 quadrupole couplings lay typically 10% from the measured ones, but small ones can be far off, and in four salts with nearly degenerate d orbitals Fe's Mössbauer splittings were mostly 1.6 to 3 times too large."}, "notes": ["The gradients are for atoms at rest. Vzz is the tensor's principal value of largest size.", "The gradients are those of the magnetic state, whose order, uneven filling of the orbitals or slight distortion can give a site a gradient or an asymmetry that the structure's symmetry forbids. Where it makes a site's atoms differ, the largest is given.", "In our tests on five metals of lanthanides with 4f in the core, each relaxed in both codes, our DFT code's and VASP's gradients at atoms other than the lanthanide and Pt differed by up to a quarter, and small ones and their asymmetries by more.", "The remaining notes are on the crystal's structure and ground state.", "Dy is calculated as trivalent, with its 4f electrons held in the core, so their moment and levels are left out. Its PAW file is pslibrary's, regenerated with an added f projector that was set by agreement with VASP.", "r²SCAN can give a metal moments that are too large, or that the real one lacks, and can choose the wrong order."], "caution": "Some of these results are doubtful; see the notes after them.", "values": {"sites": {"Dy": {"Vzz_1e21_V_per_m2": null}, "Fe": {"Vzz_1e21_V_per_m2": -2.79, "asymmetry": 0.53}, "Si": {"Vzz_1e21_V_per_m2": 3.83, "asymmetry": 0.69}, "C": {"Vzz_1e21_V_per_m2": -2.82, "asymmetry": 0.45, "Vzz_axis": "towards a neighbouring Fe"}}}, "structure": {"cell": {"a": 10.674, "b": 3.93, "c": 6.788, "beta": 130.13}, "sites": [["Dy", "4i", 0.4415, 0, 0.7076], ["Fe", "4i", 0.2011, 0, 0.098], ["Si", "4i", 0.1589, 0, 0.7132], ["C", "2a", 0, 0, 0]], "relaxed_in": "r²SCAN", "starting_structure": "a calculated one from the Materials Project"}, "ground_state": {"method": "r²SCAN", "program": "our DFT code", "energy_above_hull_meV_per_atom": 0, "magnetic_order_without_4f_moments": "antiferromagnetic"}, "notes_on_the_results": {"notes": ["In 10²¹ V/m², Vzz comes out as −2.49 (asymmetry 0.56) at Dy. That isn't given as a value, since the 4f electrons are frozen as a round shell, which leaves out their own gradient.", "By Löwdin's projections, C's p orbital along the axis of Vzz holds 1.19 electrons, and the two across it 1.09 each on average. These counts move charge from anions to cations, so they compare only between sites with like neighbours, and to about 0.03 electron. In our tests an imbalance of under 0.2 electron followed the gradient poorly.", "At Fe and Si, a coarser mesh of k-points may change the gradient by up to a quarter, or by 0.04 × 10²¹ V/m² where it is small.", "The remaining notes are on the crystal's structure and ground state.", "In its magnetic order, a distortion shifts atoms by up to 0.02 Å, which is averaged out in the structure that is given."]}, "run_times": {"this_property": ["Our DFT code, r²SCAN single point with electric field gradients, 2 runs (14 atoms, spin-polarised): 2.2 min (486 k-points) and 3.6 min (924 k-points) on 16 vCPUs (AMD EPYC).", "Our DFT code, r²SCAN single point (14 atoms, 486 k-points, spin-polarised): 2.0 min on 16 vCPUs (AMD EPYC).", "Together these used 2.1 vCPU-hours."]}}